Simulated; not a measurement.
{"material": "amorphous SiO₂/largely crystalline HfO₂ with an oxide layer of 75% Ta and 25% P", "family": "dipole layers between amorphous silica and largely crystalline hafnia", "design": {"dopant": "Ta", "codopant": "P", "share": 25}, "added_cations_1e14_per_cm2": {"P": 1.81, "Ta": 5.44}, "method": "Learned potentials made this structure. NEP89 quenched the two films, and PET-MAD relaxed them, and then, with every mass set to 25 u, melted the middle of the stack at 5000 K, held it at 3200 K for 4.5 ps, cooled it to 1400 K in 9 ps and then to 100 K, and relaxed it. r²SCAN at 500 eV (PAW, Γ point, dipole correction) then relaxed it for up to 12 steps, towards 0.12 eV/Å. Atoms tagged 0 stayed where the potentials put them, and those tagged 2 moved as one body. The undoped stacks' and crystalline oxides' values were calculated beforehand in the DFT code, with the same PAW files. A threshold shift is the vacuum step of a blank, which is the same stack with a layer of HfO₂, less this stack's. In trials with P alone, no chain of bonds joined the silica to the hafnia in 3 of 16 cells. The shift of such a cell is that of two separate faces with the oxide between them, and not of a bonded gate stack.", "check_against_measurements": "This method missed its check: for six elements, differences between mean shifts were 0.32 V off, where 0.25 was allowed and predicting no change gives 0.44. That supports a large change's direction, and not its size. The other quantities are unchecked.", "limits": "There is no silicon channel, gate metal or fixed charge, and the layer was put at the interface by hand. The potentials have no explicit long-range electrostatics. PET-MAD's energies favour large dipoles more than r²SCAN's do, so it probably exaggerates differences between layers. The slab's free faces can set its gap. The melt's height is fixed by an assumed volume for each oxide, which the added thickness mostly repeats.", "note": "This is one small glass. Its step scatters from glass to glass by 0.6 to 1.2 V, depending on the layer, so only the mean of many is a prediction. A state's shares are as the DFT code divides it among the atoms, and another division would give other shares.", "zero_of_the_shifts": "The blank only adds HfO₂ to HfO₂, which should shift nothing, yet its vacuum step lies 0.26 ± 0.05 V from that of the stack with no layer, for an unknown cause. So the zero of these shifts is unsure by about that much, and those from the blank were mostly more negative than the measured ones. This layer's mean shift is negative from the blank and positive from the stack with no layer, so the calculation doesn't show which way it moves a threshold.", "threshold_shift_of_all_cells_V": {"mean": -0.209, "standard_error": 0.077, "cells": 125, "mean_from_the_stack_with_no_layer": 0.042}, "r2SCAN": {"vacuum_step_hafnia_less_silica_eV": -0.396, "slab_gap_eV": 3.648, "highest_filled_state_shares": {"O": 0.95, "Si": 0.0, "Hf": 0.04, "Ta": 0.0, "P": 0.0}, "lowest_empty_state_shares": {"O": 0.36, "Si": 0.0, "Hf": 0.04, "Ta": 0.6, "P": 0.0}, "threshold_shift_V": -1.294, "largest_force_left_eV_per_angstrom": 0.113, "dopants": {"P": {"effective_coordination_number": 3.96, "oxygen_bond_angstrom": 1.529, "share_of_its_oxygens_on_Si": 0.25, "share_of_its_oxygens_on_Hf": 0.25}, "Ta": {"effective_coordination_number": 4.79, "oxygen_bond_angstrom": 1.925, "share_of_its_oxygens_on_Si": 0.0, "share_of_its_oxygens_on_Hf": 0.54}}, "Si_O_Si_bridges": 47, "oxygens_on_one_Si": 2, "O_O_bonds": 0}, "structure_from_the_learned_potentials": {"cell_angstrom": [10.5, 10.5, 30.0], "elements": "O O O O O O O O O Si O O Si Si O Si Si Si O O O O O O O Si O O O O O Si O O O O O O O O O O Si Si Si O Si O O O Si O O O Si Si O O Si Si Si O Si O Si Si O O Si O Si Si O Hf O O O O O O O Hf Hf O O O Hf Hf O Hf O O O Hf Hf O Hf O O O Hf O O O O O O Hf O O O O Hf O O Hf O Hf Hf O O O O Hf O Hf O O O O O Hf O Hf Hf O Hf Hf O Hf O Hf O O O O O O Ta Ta O O Ta Ta Ta O P O O O O O O O O P O O O Ta O O", "tags": "1001000100101011101011011101100011011110001100100000001011101111101100002221211212211121211222111111121212112122211111221221121112222212212221221111111111111111111111111111", "positions_angstrom": [[2.35, 2.668, 10.218], [7.977, 2.748, 6.884], [0.426, 9.484, 7.467], [2.601, 9.767, 12.375], [2.584, 2.646, 5.757], [4.185, 0.449, 6.218], [9.515, 9.741, 5.28], [1.577, 5.782, 9.871], [2.039, 4.202, 7.783], [7.746, 1.691, 8.08], [0.052, 9.896, 12.26], [6.371, 1.012, 7.623], [2.533, 1.228, 9.475], [0.568, 9.525, 5.84], [6.18, 4.019, 12.461], [5.274, 4.964, 9.652], [1.38, 5.897, 11.47], [9.56, 9.828, 8.254], [6.313, 10.043, 10.275], [1.297, 8.131, 5.343], [8.497, 6.171, 10.137], [4.032, 0.649, 9.706], [8.597, 4.931, 5.643], [8.604, 8.24, 11.855], [7.453, 1.977, 9.663], [2.27, 2.95, 11.833], [0.085, 3.268, 6.255], [7.678, 6.07, 12.614], [5.568, 6.01, 10.9], [8.351, 9.051, 7.499], [9.152, 0.88, 8.084], [5.559, 10.349, 6.876], [3.746, 2.841, 12.512], [10.37, 6.267, 11.93], [2.138, 6.81, 7.519], [1.487, 0.261, 10.25], [9.622, 9.388, 9.791], [5.957, 1.566, 11.822], [1.721, 4.442, 12.11], [9.245, 4.48, 8.227], [2.243, 1.184, 7.909], [7.773, 6.522, 7.594], [8.831, 6.664, 11.633], [3.316, 8.418, 11.876], [9.147, 3.828, 6.718], [1.614, 5.299, 5.46], [5.173, 2.957, 11.781], [8.038, 7.598, 5.257], [1.598, 0.23, 5.507], [6.657, 4.666, 8.854], [1.607, 3.85, 6.265], [4.051, 5.562, 8.777], [10.165, 6.702, 6.623], [6.602, 9.758, 5.736], [7.016, 0.905, 10.814], [1.216, 6.734, 6.184], [1.428, 1.708, 12.463], [5.11, 6.017, 13.569], [4.864, 9.752, 9.626], [2.69, 1.112, 6.34], [6.161, 5.61, 12.362], [2.393, 7.09, 11.956], [9.258, 9.611, 11.351], [4.012, 8.617, 10.423], [1.381, 0.194, 11.879], [8.066, 5.465, 8.774], [4.877, 3.534, 10.291], [8.311, 0.381, 11.594], [8.619, 6.443, 6.221], [5.19, 9.317, 8.108], [2.451, 5.576, 8.531], [8.099, 9.102, 5.887], [5.596, 3.929, 22.925], [4.126, 7.43, 24.313], [2.831, 2.183, 24.688], [6.817, 3.901, 19.172], [5.273, 9.18, 24.738], [4.302, 5.757, 20.577], [7.121, 5.646, 21.17], [8.126, 3.931, 22.735], [6.754, 1.924, 17.135], [6.713, 5.68, 23.216], [1.462, 2.183, 23.213], [9.531, 2.257, 20.616], [9.508, 9.2, 20.924], [3.79, 0.494, 15.484], [1.463, 9.182, 23.21], [0.439, 5.86, 18.75], [0.024, 2.18, 24.739], [3.203, 0.403, 20.699], [4.308, 9.171, 20.933], [2.832, 9.184, 24.685], [2.83, 5.686, 24.687], [4.126, 0.43, 24.315], [8.186, 3.894, 20.643], [4.254, 2.134, 20.709], [2.991, 4.021, 20.541], [4.262, 7.732, 18.863], [9.466, 5.424, 20.2], [6.076, 2.689, 14.551], [5.746, 9.149, 19.427], [2.876, 7.432, 22.728], [1.721, 9.15, 21.109], [5.271, 5.679, 24.738], [6.18, 7.878, 14.711], [8.081, 5.682, 24.692], [6.962, 2.1, 21.057], [5.542, 2.282, 19.126], [0.346, 3.932, 22.926], [7.001, 9.264, 21.048], [0.347, 7.432, 22.925], [0.025, 9.181, 24.738], [9.377, 7.431, 24.318], [4.408, 0.248, 18.89], [1.855, 0.296, 19.172], [5.558, 5.634, 18.831], [9.745, 7.598, 18.997], [0.419, 9.154, 19.525], [4.125, 3.929, 24.316], [8.126, 0.431, 22.734], [6.811, 7.356, 19.303], [8.082, 2.183, 24.693], [8.128, 7.43, 22.734], [0.609, 2.106, 19.169], [1.779, 5.739, 21.048], [6.714, 2.182, 23.218], [1.624, 6.219, 17.015], [1.532, 1.678, 17.223], [4.325, 3.903, 18.989], [2.876, 0.432, 22.729], [5.598, 0.432, 22.926], [9.379, 0.43, 24.317], [0.348, 0.431, 22.922], [1.461, 5.683, 23.212], [3.127, 7.405, 20.649], [5.273, 2.18, 24.743], [6.714, 9.181, 23.215], [8.402, 0.478, 20.663], [5.6, 7.43, 22.925], [9.376, 3.931, 24.32], [8.082, 9.184, 24.691], [8.347, 7.282, 20.572], [2.874, 3.932, 22.731], [0.023, 5.682, 24.74], [9.454, 2.674, 18.05], [6.568, 10.475, 15.128], [8.795, 3.054, 12.97], [4.532, 8.301, 12.964], [8.005, 3.155, 14.503], [3.097, 7.278, 17.202], [7.205, 0.462, 19.002], [1.402, 4.011, 19.119], [7.287, 8.902, 16.022], [5.449, 1.382, 15.715], [2.98, 0.565, 17.304], [9.797, 0.314, 18.894], [8.312, 5.799, 16.523], [6.992, 5.597, 17.203], [4.393, 2.026, 17.261], [8.74, 9.935, 16.621], [4.378, 5.908, 17.244], [2.594, 9.203, 17.065], [8.835, 1.884, 15.573], [8.415, 7.275, 16.036], [3.707, 7.442, 15.191], [4.837, 7.423, 14.203], [8.346, 4.911, 15.225], [9.544, 5.43, 17.323], [1.788, 7.51, 19.063], [8.524, 1.215, 17.413], [1.746, 2.171, 20.995], [6.106, 8.99, 17.345]]}, "structure_after_r2SCAN": {"cell_angstrom": [10.5, 10.5, 30.0], "elements": "O O O O O O O O O Si O O Si Si O Si Si Si O O O O O O O Si O O O O O Si O O O O O O O O O O Si Si Si O Si O O O Si O O O Si Si O O Si Si Si O Si O Si Si O O Si O Si Si O Hf O O O O O O O Hf Hf O O O Hf Hf O Hf O O O Hf Hf O Hf O O O Hf O O O O O O Hf O O O O Hf O O Hf O Hf Hf O O O O Hf O Hf O O O O O Hf O Hf Hf O Hf Hf O Hf O Hf O O O O O O Ta Ta O O Ta Ta Ta O P O O O O O O O O P O O O Ta O O", "tags": "1001000100101011101011011101100011011110001100100000001011101111101100002221211212211121211222111111121212112122211111221221121112222212212221221111111111111111111111111111", "positions_angstrom": [[2.355, 2.61, 10.225], [7.977, 2.748, 6.884], [0.426, 9.484, 7.467], [2.651, 9.672, 12.418], [2.584, 2.646, 5.757], [4.185, 0.449, 6.218], [9.515, 9.741, 5.28], [1.622, 5.78, 9.891], [2.039, 4.202, 7.783], [7.746, 1.691, 8.08], [0.089, 9.829, 12.255], [6.371, 1.012, 7.623], [2.554, 1.178, 9.479], [0.568, 9.525, 5.84], [6.176, 3.935, 12.503], [5.276, 4.959, 9.669], [1.485, 5.87, 11.498], [9.56, 9.828, 8.254], [6.382, 10.029, 10.233], [1.297, 8.131, 5.343], [8.574, 6.177, 10.104], [4.062, 0.62, 9.698], [8.597, 4.931, 5.643], [8.627, 8.195, 11.848], [7.477, 1.977, 9.667], [2.286, 2.883, 11.842], [0.085, 3.268, 6.255], [7.847, 5.902, 12.569], [5.642, 5.953, 10.943], [8.351, 9.051, 7.499], [9.152, 0.88, 8.084], [5.559, 10.349, 6.876], [3.765, 2.772, 12.506], [10.483, 6.31, 11.913], [2.138, 6.81, 7.519], [1.551, 0.172, 10.26], [9.631, 9.377, 9.787], [5.963, 1.518, 11.797], [1.758, 4.39, 12.108], [9.245, 4.48, 8.227], [2.243, 1.184, 7.909], [7.773, 6.522, 7.594], [8.929, 6.63, 11.61], [3.461, 8.357, 11.961], [9.147, 3.828, 6.718], [1.614, 5.299, 5.46], [5.183, 2.914, 11.771], [8.038, 7.598, 5.257], [1.598, 0.23, 5.507], [6.657, 4.666, 8.854], [1.607, 3.85, 6.265], [4.051, 5.562, 8.777], [10.165, 6.702, 6.623], [6.602, 9.758, 5.736], [7.055, 0.886, 10.81], [1.216, 6.734, 6.184], [1.474, 1.619, 12.469], [5.406, 6.064, 13.638], [4.911, 9.733, 9.643], [2.69, 1.112, 6.34], [6.3, 5.513, 12.38], [2.568, 6.998, 12.002], [9.28, 9.577, 11.354], [4.128, 8.59, 10.494], [1.44, 0.103, 11.89], [8.066, 5.465, 8.774], [4.88, 3.521, 10.291], [8.344, 0.356, 11.604], [8.619, 6.443, 6.221], [5.19, 9.317, 8.108], [2.451, 5.576, 8.531], [8.099, 9.102, 5.887], [6.464, 3.771, 23.07], [4.994, 7.272, 24.458], [3.699, 2.025, 24.833], [7.574, 3.799, 19.316], [6.141, 9.021, 24.883], [5.138, 5.604, 20.71], [7.974, 5.509, 21.328], [8.994, 3.773, 22.88], [7.543, 1.816, 17.226], [7.581, 5.521, 23.361], [2.33, 2.024, 23.358], [10.341, 2.096, 20.748], [10.366, 9.082, 21.059], [4.523, 0.39, 15.646], [2.331, 9.023, 23.356], [1.122, 5.703, 18.769], [0.892, 2.021, 24.884], [4.032, 0.235, 20.84], [5.158, 9.006, 21.063], [3.7, 9.026, 24.83], [3.698, 5.527, 24.832], [4.994, 0.271, 24.46], [8.97, 3.757, 20.778], [5.088, 1.966, 20.844], [3.767, 3.882, 20.693], [5.057, 7.561, 18.982], [10.25, 5.256, 20.277], [6.768, 2.645, 14.679], [6.543, 8.974, 19.532], [3.744, 7.273, 22.873], [2.572, 8.971, 21.22], [6.139, 5.521, 24.883], [6.613, 7.982, 14.624], [8.948, 5.524, 24.837], [7.794, 1.948, 21.178], [6.341, 2.165, 19.276], [1.214, 3.774, 23.071], [7.85, 9.085, 21.141], [1.215, 7.274, 23.07], [0.892, 9.023, 24.883], [10.245, 7.273, 24.463], [5.179, 0.068, 19.013], [2.627, 0.2, 19.361], [6.246, 5.504, 18.901], [10.541, 7.464, 19.138], [1.236, 9.007, 19.656], [4.993, 3.771, 24.461], [8.994, 0.273, 22.879], [7.597, 7.177, 19.407], [8.95, 2.025, 24.838], [8.996, 7.272, 22.879], [1.387, 1.99, 19.33], [2.643, 5.573, 21.246], [7.582, 2.023, 23.363], [2.225, 6.143, 17.041], [2.296, 1.564, 17.385], [5.076, 3.756, 19.118], [3.744, 0.273, 22.874], [6.466, 0.273, 23.071], [10.247, 0.272, 24.462], [1.215, 0.273, 23.067], [2.329, 5.525, 23.357], [3.946, 7.232, 20.795], [6.141, 2.022, 24.888], [7.582, 9.023, 23.36], [9.21, 0.323, 20.779], [6.468, 7.272, 23.07], [10.244, 3.772, 24.465], [8.95, 9.025, 24.836], [9.13, 7.138, 20.697], [3.742, 3.773, 22.876], [0.891, 5.523, 24.886], [10.19, 2.521, 18.194], [7.279, 10.446, 15.187], [9.26, 2.92, 13.03], [4.692, 8.312, 13.049], [8.698, 2.956, 14.66], [3.732, 7.136, 17.351], [7.993, 0.326, 19.103], [2.143, 3.903, 19.255], [7.913, 8.796, 16.02], [6.175, 1.317, 15.855], [3.733, 0.44, 17.47], [10.583, 0.144, 18.974], [8.914, 5.663, 16.544], [7.59, 5.429, 17.213], [5.16, 1.894, 17.442], [9.375, 9.736, 16.71], [4.957, 5.733, 17.365], [3.286, 9.092, 17.31], [9.651, 1.688, 15.669], [8.941, 7.109, 15.971], [4.251, 7.471, 15.376], [5.242, 7.489, 14.25], [9.029, 4.74, 15.286], [10.131, 5.378, 17.399], [2.579, 7.255, 19.191], [9.305, 1.047, 17.516], [2.576, 2.06, 21.132], [6.796, 8.826, 17.395]]}, "run_times": ["melt and quench of 2 cells with the learned potential PET-MAD, 64 runs (172 atoms): 3,131 to 8,071 s each on 4 vCPUs (AMD EPYC).", "r²SCAN relaxation, 128 runs (172 atoms): 114 to 1,486 s each on 16 vCPUs (AMD EPYC, Intel Xeon).", "HSE06 single point, 4 runs (172 atoms): 612 to 1,026 s each on 16 vCPUs (AMD EPYC, Intel Xeon)."]}